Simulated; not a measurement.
{"series": "Ir(CH2CHCHCH2)* + O* → Ir(CH2CHCCH2)* + OH*, on the clean faces of conductors", "what_changes": "the face", "about": "These values are gathered from the members' own records, and the series may have further members that aren't given here. A pair of members is compared in the methods that have both. The methods disagree on it if two put it in opposite orders, each by more than any stated margin, and it's otherwise too close to tell if one is within that margin. Signs are counted likewise. A percentage is null where the mean size is within the margin. Agreement between methods doesn't show that they're right.", "quantities": [{"quantity": "the reaction's energy, in eV", "methods_and_checks": ["Plane-wave PAW DFT. rev-vdW-DF2 made the structures and vibrations, from starts that learned potentials proposed, and r²SCAN+rVV10, optB88-vdW and RPBE are single points on those structures. optB88-vdW is close kin to rev-vdW-DF2, so their agreement shows little, and RPBE has no dispersion, so it binds large fragments too weakly. A star marks what is adsorbed. Each fragment is alone in its cell on a clean face, where a film that grows is crowded and rough. Energies are electronic, with no zero-point energy unless they say so. Against 9 binding energies of H, O and small molecules on Ru, Rh and Ir, derived from measurements, the mean absolute error was 0.33 eV (29% of the mean size) in rev-vdW-DF2, 0.49 (43%) in r²SCAN+rVV10, 0.33 (29%) in optB88-vdW and 0.29 (25%) in RPBE. In rev-vdW-DF2, all of them were too strong. RPBE's error is mostly that of NH₃ and two alkanes, which it binds too weakly or not at all. In rev-vdW-DF2, 7 differences between them of over 0.2 eV (0.61 on average) were 25% off, and 100% had the right sign. So rev-vdW-DF2 missed our pass mark (0.2 eV and 25%, with differences under 50% off and 85% right in sign). Trends between faces are barely tested. No measured case had a halogen, a precursor or a large ligand, or was on Mo or a compound. In all 26 whole reactions that were checked against tabulated enthalpies (of metal halides, carbonyls and RuO₄), all four methods put the way from the gaseous precursor to the film too far uphill, by a mean 1.6 to 1.9 eV a molecule (47% to 57% of the mean size). Their spread doesn't show this error, and how it's shared among the steps is unknown."], "members": [{"member": "Ir(111)", "rev-vdW-DF2": 0.42, "r²SCAN+rVV10": 0.37, "optB88-vdW": 0.49, "RPBE": 0.8}, {"member": "Ir(211)", "rev-vdW-DF2": 0.4, "r²SCAN+rVV10": 0.34, "optB88-vdW": 0.46, "RPBE": 0.55}], "agreement": {"margin": 0.05, "all methods but RPBE": {"on_each_member's_sign": {"agree": 2, "disagree": 0}, "on_each_pair's_order": {"agree": 0, "disagree": 0, "too_close_to_tell": 1}}, "all methods": {"on_each_member's_sign": {"agree": 2, "disagree": 0}, "on_each_pair's_order": {"agree": 0, "disagree": 0, "too_close_to_tell": 1}}, "r²SCAN+rVV10 against rev-vdW-DF2": {"on_each_member's_sign": {"agree": 2, "disagree": 0}, "on_each_pair's_order": {"agree": 0, "disagree": 0, "too_close_to_tell": 1}, "mean_difference": -0.055, "mean_absolute_difference_as_percent_of_the_mean_size": 13.4, "mean_absolute_difference_in_changes_between_members_as_percent_of_their_mean_size": null}, "optB88-vdW against rev-vdW-DF2": {"on_each_member's_sign": {"agree": 2, "disagree": 0}, "on_each_pair's_order": {"agree": 0, "disagree": 0, "too_close_to_tell": 1}, "mean_difference": 0.065, "mean_absolute_difference_as_percent_of_the_mean_size": 15.9, "mean_absolute_difference_in_changes_between_members_as_percent_of_their_mean_size": null}, "RPBE against rev-vdW-DF2": {"on_each_member's_sign": {"agree": 2, "disagree": 0}, "on_each_pair's_order": {"agree": 0, "disagree": 0, "too_close_to_tell": 1}, "mean_difference": 0.265, "mean_absolute_difference_as_percent_of_the_mean_size": 64.6, "mean_absolute_difference_in_changes_between_members_as_percent_of_their_mean_size": null}}}, {"quantity": "the barrier, as the rise from the reactants to the highest of them, the top and the products, in eV", "methods_and_checks": ["Plane-wave PAW DFT. rev-vdW-DF2 made the structures and vibrations, from starts that learned potentials proposed, and r²SCAN+rVV10, optB88-vdW and RPBE are single points on those structures. optB88-vdW is close kin to rev-vdW-DF2, so their agreement shows little, and RPBE has no dispersion, so it binds large fragments too weakly. A star marks what is adsorbed. Each fragment is alone in its cell on a clean face, where a film that grows is crowded and rough. Energies are electronic, with no zero-point energy unless they say so. Against 15 barriers of small molecules on Ru, Rh, Ir and NiAl, derived from measurements (three are those of functionals that match molecular beams, one of them RPBE), the mean absolute error was 0.41 eV (46% of the mean size) in rev-vdW-DF2, 0.50 (55%) in r²SCAN+rVV10, 0.35 (39%) in optB88-vdW and 0.16 (18%) in RPBE. On average rev-vdW-DF2 put the 7 from the gas 0.56 eV (77%) too low, the 5 splittings on the surface 0.29 eV (31%) too low and the 3 recombinations 0.28 eV (22%) too high. In rev-vdW-DF2, 29 differences between them of over 0.2 eV (0.87 on average) were 58% off, and 86% had the right sign. So rev-vdW-DF2 missed our pass mark (0.2 eV and 25%, with differences under 50% off and 85% right in sign). RPBE met it. Trends between faces are barely tested. No measured case had a halogen, a precursor or a large ligand, or was on Mo or a silicide. In all 26 whole reactions that were checked against tabulated enthalpies (of metal halides, carbonyls and RuO₄), all four methods put the way from the gaseous precursor to the film too far uphill, by a mean 1.6 to 1.9 eV a molecule (47% to 57% of the mean size). Their spread doesn't show this error, and how it's shared among the steps is unknown."], "members": [{"member": "Ir(111)", "rev-vdW-DF2": 1.69, "r²SCAN+rVV10": 1.79, "optB88-vdW": 1.74, "RPBE": 1.98}, {"member": "Ir(211)", "rev-vdW-DF2": 1.87, "r²SCAN+rVV10": 2.0, "optB88-vdW": 1.89, "RPBE": 1.85}], "agreement": {"margin": 0.05, "all methods but RPBE": {"on_each_member's_sign": {"agree": 2, "disagree": 0}, "on_each_pair's_order": {"agree": 1, "disagree": 0}}, "all methods": {"on_each_member's_sign": {"agree": 2, "disagree": 0}, "on_each_pair's_order": {"agree": 0, "disagree": 1}}, "r²SCAN+rVV10 against rev-vdW-DF2": {"on_each_member's_sign": {"agree": 2, "disagree": 0}, "on_each_pair's_order": {"agree": 1, "disagree": 0}, "mean_difference": 0.115, "mean_absolute_difference_as_percent_of_the_mean_size": 6.5, "mean_absolute_difference_in_changes_between_members_as_percent_of_their_mean_size": 16.7}, "optB88-vdW against rev-vdW-DF2": {"on_each_member's_sign": {"agree": 2, "disagree": 0}, "on_each_pair's_order": {"agree": 1, "disagree": 0}, "mean_difference": 0.035, "mean_absolute_difference_as_percent_of_the_mean_size": 2.0, "mean_absolute_difference_in_changes_between_members_as_percent_of_their_mean_size": 16.7}, "RPBE against rev-vdW-DF2": {"on_each_member's_sign": {"agree": 2, "disagree": 0}, "on_each_pair's_order": {"agree": 0, "disagree": 1}, "mean_difference": 0.135, "mean_absolute_difference_as_percent_of_the_mean_size": 8.7, "mean_absolute_difference_in_changes_between_members_as_percent_of_their_mean_size": 172.2}}}]}